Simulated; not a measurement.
{"formula": "Ni3Ga2", "space_group": "R-3m", "property": "orbital make-up of the electronic states", "method": {"name": "r²SCAN, with Löwdin's projections of the states", "program": "our DFT code", "known_error": "In our tests on 61 crystals, our DFT code and VASP agreed within 0.05 eV on a centre and 1 point on a share nine times in ten, but another choice of orbitals often changes a share by 10 to 60% of itself, and typically moves a centre by 0.1 eV, or by 0.3 for an early metal's d and 0.7 for a metal's p."}, "notes": ["Our DFT code projects the states on free atoms' orbitals, made orthogonal by Löwdin's method, and our own script averages over energy, so counts and shares are approximate.", "A shell's centre is the mean energy of the middle 80% of its filled states, over all its element's atoms, and its marks are the means around their 10% and 90% points. Its count includes its share of the bonds, so a formally empty shell has one too.", "Energies are from the Fermi level, and states are counted down to −12 eV, or −17 for Ga 4s and Ga 4p. A shell may have gaps between its marks, so its centre is a mean and needn't be a level. Weight in a distant band can pull a mark far out, and the centre too.", "Densities of states are of both spins, and are converged to about 5%, except beside narrow peaks and in dips. Those at the Fermi level are averaged over about 0.1 eV, so beside a steep edge they take in its tail.", "The rest of the states lies in shells that aren't named, such as most elements' outer s, or in no orbital, as between the atoms. Most metals' empty p shells aren't projected on, so their neighbours' counts and shares take in part of that weight."], "structure": {"cell": {"a": 3.951, "c": 12.941}, "sites": [["Ni", "3a", 0, 0, 0], ["Ni", "6c", 0, 0, 0.206], ["Ga", "6c", 0, 0, 0.4002]], "relaxed_in": "r²SCAN", "starting_structure": "a calculated one from the Alexandria database"}, "values": {"filled_shells": {"Ni 3d": {"electrons_per_atom": 8.9, "centre_eV": -1.87, "lower_mark_eV": -3.5, "upper_mark_eV": -0.7}, "Ga 4s": {"electrons_per_atom": 1.1, "centre_eV": -7.54, "lower_mark_eV": -10.6, "upper_mark_eV": -2.9}, "Ga 4p": {"electrons_per_atom": 2.5, "centre_eV": -4.54, "lower_mark_eV": -8.8, "upper_mark_eV": -1.5}}, "states_at_the_fermi_level_per_eV_per_atom": 0.36, "mean_states_per_eV_per_atom_in_ranges_from_the_fermi_level": {"−1.5 to 0 eV": 1.46, "−0.3 to 0 eV": 0.5, "0 to 0.3 eV": 0.32, "0 to 1.5 eV": 0.33}, "shares_at_the_fermi_level_percent": {"Ni 3d": 71, "Ga 4p": 19, "Ga 4s": 4, "the rest": 5}, "states_at_the_fermi_level_per_eV_per_atom_of_its_element": {"Ni 3d": 0.42, "Ga 4s": 0.039, "Ga 4p": 0.17}}, "ground_state": {"method": "r²SCAN", "program": "our DFT code", "energy_above_hull_meV_per_atom": 78, "magnetic_order": "none"}, "notes_on_the_results": {"notes": ["Within 1.5 eV of the Fermi level the density of states, per eV and atom and averaged over about 0.1 eV, is highest (2.73) at −0.75 eV. Within 1.5 eV of the Fermi level it is lowest (0.24) at the upper end of that range."]}, "run_times": {"this_property": ["Our DFT code, r²SCAN single point with density of states (5 atoms, 11×11×11 k-mesh, 20×20×20 k-mesh for the density of states): 10 s on 16 vCPUs (AMD EPYC)."]}}